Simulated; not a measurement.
{"formula": "NaAg2BiO4", "space_group": "P4/nmm", "property": "orbital make-up of the electronic states", "method": {"name": "r²SCAN, with Löwdin's projections of the states", "program": "our DFT code", "known_error": "In our tests on 61 crystals, our DFT code and VASP agreed within 0.05 eV on a centre and 1 point on a share nine times in ten, but another choice of orbitals often changes a share by 10 to 60% of itself, and typically moves a centre by 0.1 eV, or by 0.3 for an early metal's d and 0.7 for a metal's p."}, "notes": ["Our DFT code projects the states on free atoms' orbitals, made orthogonal by Löwdin's method, and our own script averages over energy, so counts and shares are approximate.", "A shell's centre is the mean energy of the middle 80% of its filled states, over all its element's atoms, and its marks are the means around their 10% and 90% points. Its count includes its share of the bonds, so a formally empty shell has one too.", "What a shell has below the lowest energy that is counted, as in the 2s bands of N, O and F, is left out, so its count can be short.", "Energies are from the Fermi level, and states are counted down to −12 eV, or −17 for Bi 6s. A shell may have gaps between its marks, so its centre is a mean and needn't be a level. Weight in a distant band can pull a mark far out, and the centre too.", "Densities of states are of both spins, and are converged to about 5%, except beside narrow peaks and in dips. Those at the Fermi level are averaged over about 0.1 eV, so beside a steep edge they take in its tail.", "The rest of the states lies in shells that aren't named, such as most elements' outer s, or in no orbital, as between the atoms. Most metals' empty p shells aren't projected on, so their neighbours' counts and shares take in part of that weight.", "These states are calculated without spin–orbit coupling, which would split Bi 6p.", "The remaining notes are on the crystal's structure and ground state.", "r²SCAN puts Cu's and Ag's filled d levels too high, so such a compound's gap is typically 0.8 to 1.5 eV too narrow, and can close."], "structure": {"origin_choice": 2, "cell": {"a": 7.879, "c": 3.965}, "sites": [["Na", "2a", 0.75, 0.25, 0], ["Ag", "4e", 0, 0, 0.5], ["Bi", "2c", 0.25, 0.25, 0.0359], ["O", "8i", 0.25, 0.0047, 0.3015]], "relaxed_in": "r²SCAN", "starting_structure": "a calculated one, made by putting other elements into a structure from the Materials Project or the Crystallography Open Database and relaxing it with the learned potential PET-OMat"}, "values": {"filled_shells": {"Ag 4d": {"electrons_per_atom": 9.4, "centre_eV": -3.87, "lower_mark_eV": -5.7, "upper_mark_eV": -1.8}, "Bi 6s": {"electrons_per_atom": 1.6, "centre_eV": -9.05, "lower_mark_eV": -10.0, "upper_mark_eV": -2.2}, "Bi 6p": {"electrons_per_atom": 1.6, "centre_eV": -3.72, "lower_mark_eV": -5.9, "upper_mark_eV": -1.1}, "O 2p": {"electrons_per_atom": 5.0, "centre_eV": -3.2, "lower_mark_eV": -5.9, "upper_mark_eV": -1.2}}, "states_at_the_fermi_level_per_eV_per_atom": 0.24, "mean_states_per_eV_per_atom_in_ranges_from_the_fermi_level": {"−1.5 to 0 eV": 0.37, "−0.3 to 0 eV": 0.53, "0 to 0.3 eV": 0.14, "0 to 1.5 eV": 0.15}, "shares_at_the_fermi_level_percent": {"O 2p": 47, "Ag 4d": 39, "Bi 6p": 5, "the rest": 9}, "states_at_the_fermi_level_per_eV_per_atom_of_its_element": {"Ag 4d": 0.37, "Bi 6s": 0.003, "Bi 6p": 0.088, "O 2p": 0.22}}, "ground_state": {"method": "r²SCAN", "program": "our DFT code", "energy_above_hull_meV_per_atom": 46, "magnetic_order": "none"}, "notes_on_the_results": {"notes": ["Within 1.5 eV of the Fermi level the density of states, per eV and atom and averaged over about 0.1 eV, is highest (1.17) at the lower end of that range. Unaveraged, it is under 0.002, as in a gap or a very light band, from about −0.82 to −0.47 eV."]}, "run_times": {"this_property": ["Our DFT code, r²SCAN single point with density of states (16 atoms, 225 k-points, 1,377-point k-mesh for the density of states): 31 s on 16 vCPUs (Intel Xeon)."]}}